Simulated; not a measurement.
{"series": "The Hf vacancy on Hf2Si (CuAl2 type)", "what_changes": "the face", "about": "These values are gathered from the members' own records, and the series may have further members that aren't given here. A pair of members is compared in the methods that have both. The methods disagree on it if two put it in opposite orders, each by more than any stated margin, and it's otherwise too close to tell if one is within that margin. Signs are counted likewise. A percentage is null where the mean size is within the margin. Agreement between methods doesn't show that they're right.", "quantities": [{"quantity": "its migration barrier in the easiest direction, in eV", "methods_and_checks": ["Plane-wave DFT, on the structures of each member's meta-GGA, which began from a learned potential's search. PBEsol and RPBE are single points. A migration barrier is the highest saddle of the lowest route found on which the defect advances without end, over the lowest form that has the same atoms, which needn't lie on that route. The faces are bare and relaxed, and are ideal cuts unless a note says otherwise. A plane's energy here is the mean of an ideal cut's two sides, so a single face of another plane can be lower. This method missed its lab check. The main method differed from 11 measured barriers of a metal's own adatom, on faces of Al, Cu, Ir, Rh and W, by 22% on average (9 too high), and gave no value for 1 more. Our limit for passing is 20%. Vacancies, formation energies and compounds' faces are unchecked."], "members": [{"member": "(101)", "note": "Its cell has 90 sites. Some of its structures, but not all, have moments on the slab's held underside, and their magnetism lowers them by up to 0.10 eV in r²SCAN. So that much of its energies' differences may not be the defect's own. The search found other magnetic states, lower by up to 0.10 eV in r²SCAN. Their energies are used, but their structures weren't relaxed again. r²SCAN tends to overstate metals' magnetism. In r²SCAN the Si adatom on (101) forms for under 0.15 eV, so in equilibrium this face wouldn't stay as it was cut.", "r²SCAN": 2.58, "PBEsol": 2.43, "RPBE": 2.38}, {"member": "(110)"}, {"member": "(211)"}]}, {"quantity": "its activation energy in the easiest direction, with its effective formation from the bulk at the exact composition, in eV", "methods_and_checks": ["Plane-wave DFT, on the structures of each member's meta-GGA, which began from a learned potential's search. PBEsol and RPBE are single points. A migration barrier is the highest saddle of the lowest route found on which the defect advances without end, over the lowest form that has the same atoms, which needn't lie on that route. The faces are bare and relaxed, and are ideal cuts unless a note says otherwise. A plane's energy here is the mean of an ideal cut's two sides, so a single face of another plane can be lower. This method missed its lab check. The main method differed from 11 measured barriers of a metal's own adatom, on faces of Al, Cu, Ir, Rh and W, by 22% on average (9 too high), and gave no value for 1 more. Our limit for passing is 20%. Vacancies, formation energies and compounds' faces are unchecked."], "members": [{"member": "(101)", "note": "Its cell has 90 sites. Some of its structures, but not all, have moments on the slab's held underside, and their magnetism lowers them by up to 0.10 eV in r²SCAN. So that much of its energies' differences may not be the defect's own. The search found other magnetic states, lower by up to 0.10 eV in r²SCAN. Their energies are used, but their structures weren't relaxed again. r²SCAN tends to overstate metals' magnetism. In r²SCAN the Si adatom on (101) forms for under 0.15 eV, so in equilibrium this face wouldn't stay as it was cut.", "r²SCAN": 3.11, "PBEsol": 3.13, "RPBE": 2.91}, {"member": "(110)"}, {"member": "(211)"}]}]}